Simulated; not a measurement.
{"formula": "C8H13CdCl2N5O4", "space_group": "P-1", "property": "point defect", "of": {"defect": "C vacancy", "site": ["C", "2i", 0.0795, 0.4342, 0.6707]}, "method": {"name": "r²SCAN+rVV10 supercell at one k-point, searched from several starting structures in PBEsol, corrected for its size, and set against HSE06's band edges", "program": "VASP 6.6.1, with our DFT code for the band edges and the permittivity, and pydefect 0.10.1 for the correction"}, "notes": ["The remaining notes are on the crystal's structure and ground state.", "The gap in r²SCAN+rVV10 is typically 20 to 30% too narrow, by our tests."], "caution": "Some of these results are doubtful; see the notes after them.", "values": {"stable_charges": null, "transition_levels": null, "formation_energy_with_fermi_level_at_valence_band_top_eV": null, "formation_energy_with_fermi_level_in_mid_gap_eV": null}, "structure": {"cell": {"a": 7.259, "b": 7.752, "c": 12.328, "alpha": 85.18, "beta": 75.62, "gamma": 79.28}, "sites": [["Cd", "2i", 0.2238, 0.4909, 0.0576], ["C", "2i", 0.0335, 0.2093, 0.7803], ["C", "2i", 0.0781, 0.6003, 0.6139], ["C", "2i", 0.0795, 0.4342, 0.6707], ["C", "2i", 0.2013, 0.2907, 0.6156], ["C", "2i", 0.2748, 0.9697, 0.6735], ["C", "2i", 0.3164, 0.4438, 0.4617], ["C", "2i", 0.3818, 0.0933, 0.1494], ["C", "2i", 0.4223, 0.9597, 0.8266], ["O", "2i", 0.0215, 0.2554, 0.3536], ["O", "2i", 0.2163, 0.9242, 0.4087], ["O", "2i", 0.3087, 0.2703, 0.1816], ["O", "2i", 0.4489, 0.95, 0.7072], ["N", "2i", 0.024, 0.6204, 0.226], ["N", "2i", 0.1689, 0.1478, 0.687], ["N", "2i", 0.2031, 0.5934, 0.5087], ["N", "2i", 0.3218, 0.2873, 0.5143], ["N", "2i", 0.4287, 0.4596, 0.3578], ["H", "2i", 0.0154, 0.877, 0.1491], ["H", "2i", 0.1214, 0.0306, 0.4074], ["H", "2i", 0.1812, 0.8823, 0.7234], ["H", "2i", 0.2077, 0.7138, 0.4654], ["H", "2i", 0.1946, 0.2693, 0.2458], ["H", "2i", 0.2836, 0.0068, 0.1957], ["H", "2i", 0.3109, 0.9409, 0.585], ["H", "2i", 0.3397, 0.9633, 0.3774], ["H", "2i", 0.3271, 0.8681, 0.8693], ["H", "2i", 0.3589, 0.0932, 0.8532], ["H", "2i", 0.3927, 0.0845, 0.0601], ["H", "2i", 0.4029, 0.5684, 0.3087], ["H", "2i", 0.4716, 0.3467, 0.3156], ["Cl", "2i", 0.0318, 0.7177, 0.9451], ["Cl", "2i", 0.4901, 0.6517, 0.0994]], "relaxed_in": "r²SCAN+rVV10", "starting_structure": "a measured one from the Crystallography Open Database"}, "ground_state": {"method": "r²SCAN+rVV10", "program": "our DFT code", "energy_above_hull_meV_per_atom": 163, "magnetic_order": "none"}, "notes_on_the_results": {"notes": ["Charges from +2 to −2 were calculated, in a supercell of 132 atoms whose images lie 9.6 Å apart. There, at one mean-value k-point, away from Γ, VASP relaxed 20 defect structures with PBEsol, and then, with r²SCAN+rVV10, the best at each charge that the defect held. A relaxation stops, often at its first step in the second functional, once it is predicted to gain under 4 meV more in the first or 8 meV in the second, and that gain is counted. One that runs out of steps may have up to 50 meV left. The size correction (after Kumagai and Oba) uses a static permittivity of 3.9 to 5.0 by axis. Of two sites it is on the one that is lowest at a charge of 0, by 0.58 eV in PBEsol. Its other charges were started only there, and on another site its levels may differ. Of the eight sites that C has, only three were calculated.", "The band edges are HSE06's, by our DFT code, 4.5 eV apart. Aligned by the mean electrostatic potential, HSE06's valence-band top lies 0.39 eV below r²SCAN+rVV10's, and its conduction-band bottom 0.41 eV above r²SCAN+rVV10's, whose gap is 3.65 eV with the supercell's settings. Unless it is said below, a deep level stays put while those edges move, so its depth changes by that edge's shift.", "The defect's levels aren't settled, since at a charge of +2 and −1 a run didn't finish or didn't settle.", "The study goes on without counting those runs of the defect, so none of the numbers below is settled. As the Fermi level rises through the gap, the defect's charge goes from +1 to 0, then −1, then −2. (+1/0) lies 0.91 eV above the valence-band top and 3.55 eV below the conduction-band bottom. (0/−1) lies 2.55 eV above the valence-band top and 1.90 eV below the conduction-band bottom. (−1/−2) lies 3.73 eV above the valence-band top and 0.72 eV below the conduction-band bottom.", "At a charge of 0, one H atom nearby moves 2.7 Å, and then has 1 C at 1.10 Å, and 3 atoms have between them formed 2 C–N bonds of 1.34 to 1.38 Å. At a charge of −1, with one unpaired electron and 79% of the atoms' spin on three C, one O and one N, one H atom nearby moves 1.7 Å towards the site, and then has 1 N at 1.04 Å, and 4 atoms have between them formed 1 H–N bond of 1.04 Å and 1 C–C bond of 1.47 Å. At a charge of +1, with one unpaired electron and 57% of the atoms' spin on one C, one N atom nearby moves 1.7 Å, into the empty site, and then has 3 C at 1.37 to 1.42 Å. At a charge of −2, one H atom nearby moves 2.0 Å towards the site, and then has 1 N at 1.02 Å, and 4 atoms have between them formed 1 H–N bond of 1.02 Å and 1 C–C bond of 1.41 Å.", "Formation energy, not settled: 2.62 eV with the Fermi level in mid-gap (1.72 eV at the valence-band top and 0.00 eV at the conduction-band bottom), with a chemical potential, counted from the element at 0 K, of 0.00 eV for C, in equilibrium with elemental C and solid C₃H₆N₆. By these energies the crystal can't form from Cl₂, H₂, N₂ and O₂ at 1000 K and 1 bar (−1.20 eV for Cl, −0.71 eV for H, −1.03 eV for N and −1.10 eV for O), so, of the growths that its competing phases allow, the one that needs the least of those gases is taken, whether or not it is the best. These energies put the crystal 162 meV per atom above its competing phases of other formulas, so it is taken as level with them, which narrows the chemical potentials' range or fixes them.", "At a charge of −1 the defect can capture a hole from the valence-band top, which frees 2.55 eV. Its luminescence isn't settled, since its levels aren't, so these numbers are only for information. The atoms then rearrange, by 15.5 amu^½ Å in mass-weighted distance, and give 1.00 eV to phonons, so the emission peaks at 1.55 eV. Of that relaxation, 0.20 eV is the correction for the cell's size, mostly for the ions' polarisation beyond it. The motion and its forces are only those within the cell. An atom moves by 1.5 Å or more, so that distance is too long if a like site lies nearer. By the forces that set off that motion, the phonons' mean energy is 89 meV, and so the Huang–Rhys factor is 11. That makes the band 0.70 eV wide at half its height in the cold, and 0.72 eV at 300 K. The two states' parabolas cross 0.60 eV up, which is the classical barrier to capture without light. Any error in HSE06's gap passes into these energies.", "At a charge of +2 and −1 at least one starting structure didn't settle, or rearranged the whole cell, and is left out. It didn't settle on every site, so a lower one may have been missed.", "At a charge of +1 it has in effect become N on C's site beside a vacancy of N. No barrier to that change was calculated, so a plain vacancy may persist, with other levels. Only the nearest neighbours are listed, so longer bonds may be left out."], "on_the_method": {"known_error": "This sort of defect wasn't checked systematically, but donors' levels deeper than 0.1 eV were 0.4 eV from measured ones on average, and anion vacancies' 0.6 eV; formation energies were 0.5 eV off for Schottky and Frenkel pairs, nearly all in halides, and a like calculation of neutral oxygen vacancies was 0.8 eV off."}}, "run_times": {"this_property": ["Our DFT code, r²SCAN single point, 2 runs (66 atoms): 11 s (18 k-points) and 28 s (75 k-points) on 16 vCPUs (AMD EPYC).", "Our DFT code, r²SCAN single point with band energies, 3 runs (66 atoms): from 13 s (18 k-points, bands at 15 k-points) to 38 s (18 k-points, bands at 94 k-points) on 16 vCPUs, summing to 84 s.", "Our DFT code, HSE06 single point (66 atoms, 12 k-points): 2.3 min on 32 vCPUs (Intel Xeon).", "Our DFT code, r²SCAN DFPT Γ-point phonons, permittivity and Born charges with their ground state (66 atoms, 18 k-points, further k-points of its own for the field's response): 6.0 min on 16 vCPUs (Intel Xeon).", "pydefect, finite-size charge corrections, 22 runs: 2 to 4 s each on 4 vCPUs, summing to 56 s.", "Its runs, timed or not, include those on the perfect crystal, and any on an element, but not those behind its hull of competing phases."]}}